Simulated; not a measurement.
{"formula": "Ba6BiSe4", "space_group": "Cmcm", "property": "surface energy and work function", "of": {"face": "(0 0 1)", "terminations": ["BaBi, with Ba at 2.03 Å beneath it as cut", "Ba, with Se at 0.99 Å and Ba at 1.87 Å beneath it as cut"]}, "method": {"name": "r²SCAN+rVV10 on a slab", "program": "dft", "known_error": "In our r²SCAN tests on four faces of Fe and Ni, work functions were 0.25 to 1.0 eV too low, and Fe's mean surface energy matched measurement; other magnets' are untested."}, "notes": ["The slab was started in the crystal's magnetic order, and no other was tried at the face.", "The surface stress is rough: in our test on one face of a metal, it went from 0.8 to 1.9 N/m with the mesh and the thickness.", "The slab's two sides differ, so its energy and stress are their means, and any pair of numbers is in the order of the terminations.", "The slab is bare and stoichiometric. A learned potential (PET-OMat) chose its cut and starting positions, from which r²SCAN+rVV10 relaxed it, with its middle held. A reconstruction may have been missed, and no other thickness was tried.", "The values leave out spin–orbit coupling.", "The remaining notes are on the crystal's structure and ground state.", "r²SCAN+rVV10 can give a metal moments that are too large, or that the real one lacks, and can choose the wrong order."], "caution": "The crystal's structure or ground state is in some doubt; see the notes after the results.", "values": {"mean_surface_energy_J_per_m2": 0.55, "work_function_eV": [2.35, 2.34], "mean_tensile_surface_stress_averaged_over_directions_N_per_m": 0.0, "outer_atoms_move_out_from_slab_middle_A": [{"Ba": 0.04, "Bi": -0.52}, {"Ba": -0.08}]}, "structure": {"cell": {"a": 4.77, "b": 15.32, "c": 23.694}, "sites": [["Ba", "4a", 0, 0, 0], ["Ba", "4c", 0, 0.1705, 0.25], ["Ba", "8f", 0, 0.2724, 0.5854], ["Ba", "8f", 0, 0.4559, 0.1643], ["Bi", "4c", 0, 0.8404, 0.25], ["Se", "8f", 0, 0.0926, 0.1227], ["Se", "8f", 0, 0.3621, 0.0412]], "relaxed_in": "r²SCAN+rVV10", "starting_structure": "a calculated one from the Alexandria database", "slab": {"atoms": 22, "thickness_A": 23.7, "surface_cell": {"a": 4.77, "b": 8.02, "gamma": 72.7}}}, "ground_state": {"method": "r²SCAN+rVV10", "program": "dft", "energy_above_hull_meV_per_atom": 32, "magnetic_order": "ferromagnetic", "kind_of_order_is_decided_in_this_method": false}, "notes_on_the_results": {"notes": ["The cut breaks 5.5 Ba–Bi (3.60 Å) and 2.7 Ba–Se (3.24 Å) bonds per nm², besides 2.7 Ba–Bi (4.27 Å) contacts, for the two new faces together.", "Another cut of this face gives 0.57 J/m².", "The remaining notes are on the crystal's structure and ground state.", "The magnetic order is undecided, since a rougher run with opposed spins, which are slight within the atomic spheres, ended near or below parallel spins and wasn't followed up.", "The ground state's bands, in r²SCAN+rVV10, touch or overlap only slightly, and that functional can close a real gap.", "Spin–orbit coupling takes the ground state's density of states at the Fermi level from 0.12 to 0.09 per eV per atom."]}, "run_times": {"this_property": ["The learned potential PET-OMat, first guess at the structure, which DFT may not use (22 atoms): 9 s on 4 vCPUs (Intel Xeon).", "The learned potential PET-OMat, screening and relaxations of candidate slabs, 4 runs: from 12 s (at most 96 atoms) to 4.0 min (at most 96 atoms, 13 faces) on 16 vCPUs, summing to 7.9 min.", "r²SCAN+rVV10 relaxation in a fixed cell, 3 runs (spin-polarised, cell with vacuum, 5 steps): from 83 s (22 atoms, 64 k-points) to 6.8 min (44 atoms, 24 k-points) on 16 vCPUs, summing to 12 min.", "r²SCAN+rVV10 relaxation in a fixed cell, 2 runs (110 atoms, 6 k-points, spin-polarised, cell with vacuum): 9.4 min (6 steps) and 9.7 min (11 steps) on 32 vCPUs (Intel Xeon).", "r²SCAN+rVV10 single point, 7 runs (spin-polarised): from 91 s (22 atoms, 342 k-points) to 12 min (22 atoms, 336 k-points) on 16 vCPUs, summing to 35 min.", "r²SCAN+rVV10 single point, 2 runs (110 atoms, 12 k-points, spin-polarised, cell with vacuum): 4.7 to 9.3 min each on 32 vCPUs (Intel Xeon).", "Together these used 32 vCPU-hours.", "These runs were for 5 cuts of its faces together."]}}